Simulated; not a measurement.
{"formula": "Y6RuSb2", "space_group": "P-62m", "property": "relaxed structure and formation energy", "method": {"name": "r²SCAN+rVV10", "program": "dft", "known_error": "On compounds with a large volume per atom in our tests, it missed measured formation enthalpies by 0.06 eV per atom and volumes by 1.7% on average. Its competing phases and elements may have used any of our builds. Put on one zero, their energies agreed within 0.13 meV per atom in nine of ten, but about one magnetic run in fifty ended in another state."}, "notes": ["A learned potential took the relaxation's first steps, and DFT finished it. No distortion of lower symmetry was looked for, except any that an order of spins or orbitals brings, so the crystal may be unstable against one.", "The values with spin–orbit coupling rest on a further run, with no atom moved and the spins started along c. All the others leave it out.", "The hull is built from a list of measured and predicted phases of these elements, in the same method. Most of those were relaxed by a learned potential and then loosely by DFT, which in a few left the potential's cell as it was.", "In our tests the cohesive energies of 22 transition metals missed by 0.4 eV per atom on average, and a compound carries its elements' errors in proportion.", "The states at the Fermi level are averaged over about 0.1 eV.", "A label such as Y1 counts that element's sites, in the structure's order.", "The formation energy is relative to hcp Y (ferromagnetic in r²SCAN+rVV10, unlike the real metal; the moments lower that metal by about 40 meV per Y atom), hcp Ru and rhombohedral Sb.", "Our list of phases has no other structure of this formula, so none was compared.", "r²SCAN+rVV10 can give a metal moments that are too large, or that the real one lacks, and can choose the wrong order."], "caution": "Some of these results are doubtful; see the notes after them.", "structure": {"cell": {"a": 8.208, "c": 4.171}, "sites": [["Y", "3f", 0.4009, 0, 0], ["Y", "3g", 0.7633, 0, 0.5], ["Ru", "1a", 0, 0, 0], ["Sb", "2d", "1/3", "2/3", 0.5]], "relaxed_in": "r²SCAN+rVV10", "before_relaxation": {"source": "a calculated one from the Open Quantum Materials Database", "space_group": "P-62m", "cell": {"a": 8.237, "c": 4.173}, "sites": [["Y", "3f", 0.3993, 0, 0], ["Y", "3g", 0.7619, 0, 0.5], ["Ru", "1a", 0, 0, 0], ["Sb", "2d", "1/3", "2/3", 0.5]]}}, "values": {"formation_energy_eV_per_atom": -0.782, "energy_above_hull_meV_per_atom": 8, "cohesive_energy_eV_per_atom": 5.04, "band_gap_eV": 0.0, "states_at_fermi_level_per_eV_per_atom": 0.54, "unenhanced_sommerfeld_coefficient_mJ_per_K2_per_mol_of_atoms": 1.28, "density_g_per_cm3": 5.99, "volume_Å3_per_atom": 27.04, "magnetic_order": "ferrimagnetic", "kind_of_order_is_decided_in_this_method": true, "net_moment_μB_per_formula_unit": 1.0, "formation_energy_with_spin_orbit_eV_per_atom": -0.782, "band_gap_with_spin_orbit_eV": 0.0, "states_at_fermi_level_with_spin_orbit_per_eV_per_atom": 0.55, "dimensions_of_bonding": 3, "is_polar": false, "nearest_neighbours_Å": {"Y–Ru": 2.85, "Y–Sb": 3.21}, "neighbours": {"Y1": "4 Sb at 3.26 Å, 1 Ru at 3.29 Å and 6 Y (4 at 3.54 and 2 at 3.63 Å)", "Y2": "2 Ru at 2.85 Å (94° apart), 2 Sb at 3.21 Å and 8 Y (2 at 3.36, 4 at 3.54 and 2 at 3.63 Å)", "Ru": "9 Y (6 at 2.85 and 3 at 3.29 Å)", "Sb": "9 Y (3 at 3.21 and 6 at 3.26 Å)"}, "lowest_mixture_of_other_formulas": [{"formula": "Y5RuSb2", "space_group": "Pnma", "share_of_atoms": 0.889, "formation_energy_eV_per_atom": -0.889, "structure_is_by_analogy": true}, {"formula": "Y", "share_of_atoms": 0.111}], "energy_above_that_mixture_meV_per_atom": 8}, "notes_on_the_results": {"notes": ["The relaxed crystal is itself among the listed phases, one built by analogy.", "In its magnetic order, a distortion strains the crystal by up to 0.2% and shifts atoms by up to 0.02 Å, which is averaged out in the structure that is given."]}, "run_times": {"relaxation_and_ground_state": ["The learned potential PET-MAD, first guess at the structure, which DFT may not use (9 atoms): 11 s on 4 vCPUs (AMD EPYC).", "r²SCAN+rVV10 single point, 4 runs (9 atoms): from 13 s (250 k-points, light settings) to 45 s (250 k-points, spin-polarised, light settings) on 4 vCPUs (AMD EPYC), summing to 1.9 min.", "r²SCAN+rVV10 single point, 8 runs (spin-polarised): from 20 s (9 atoms, 360 k-points, light settings) to 2.7 min (18 atoms, 180 k-points, light settings) on 16 vCPUs, summing to 9.4 min.", "r²SCAN+rVV10 relaxation, 5 runs (9 atoms): from 9 s (225 k-points, 4 steps) to 42 s (360 k-points, spin-polarised, 2 steps) on 16 vCPUs (AMD EPYC), summing to 2.6 min.", "r²SCAN+rVV10 single point with band energies (9 atoms, 360 k-points, bands at 164 k-points, spin-polarised): 62 s on 16 vCPUs (AMD EPYC).", "r²SCAN+rVV10 single point with density of states (9 atoms, 72 k-points, 576-point k-mesh for the density of states, spin-polarised): 27 s on 16 vCPUs (AMD EPYC).", "r²SCAN+rVV10+SOC single point with density of states (9 atoms, 72 k-points, 576-point k-mesh for the density of states): 70 s on 16 vCPUs (AMD EPYC).", "Together these used 4.0 vCPU-hours."]}}